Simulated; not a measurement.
{"formula": "Sr4Ag", "space_group": "Pm-3m", "property": "relaxed structure and formation energy", "method": {"name": "r²SCAN", "program": "dft", "known_error": "On alloys and other crystals with few anions or none in our tests, it missed measured formation enthalpies by 0.05 eV per atom and volumes by 1.5% on average. Its competing phases and elements may have used any of our builds. Put on one zero, their energies agreed within 0.13 meV per atom in nine of ten, but about one magnetic run in fifty ended in another state."}, "notes": ["A learned potential took the relaxation's first steps, and DFT finished it. No distortion of lower symmetry was looked for, except any that an order of spins or orbitals brings, so the crystal may be unstable against one.", "The hull is built from a list of measured and predicted phases of these elements, in the same method. Most of those were relaxed by a learned potential and then loosely by DFT, which in a few left the potential's cell as it was.", "In our tests the cohesive energies of 22 transition metals missed by 0.4 eV per atom on average, and a compound carries its elements' errors in proportion.", "The states at the Fermi level are averaged over about 0.1 eV.", "A label such as Sr1 counts that element's sites, in the structure's order.", "The formation energy is relative to fcc Sr (ferromagnetic in r²SCAN, unlike the real metal; the moments lower that metal by about 8 meV per Sr atom) and fcc Ag.", "r²SCAN can give a metal moments that are too large, or that the real one lacks, and can choose the wrong order."], "values": {"formation_energy_eV_per_atom": -0.085, "energy_above_hull_meV_per_atom": 33, "cohesive_energy_eV_per_atom": 2.1, "band_gap_eV": 0.0, "states_at_fermi_level_per_eV_per_atom": 0.79, "unenhanced_sommerfeld_coefficient_mJ_per_K2_per_mol_of_atoms": 1.86, "density_g_per_cm3": 3.05, "volume_Å3_per_atom": 49.89, "magnetic_order": "ferromagnetic", "kind_of_order_is_decided_in_this_method": true, "net_moment_μB_per_formula_unit": 0.16, "dimensions_of_bonding": 3, "is_polar": false, "nearest_neighbours_Å": {"Sr–Ag": 3.15, "Sr–Sr": 4.45}, "neighbours": {"Sr1": "12 Sr at 4.45 Å [cuboctahedron]", "Sr2": "2 Ag at 3.15 Å (180° apart) and 12 Sr at 4.45 Å", "Ag": "6 Sr at 3.15 Å [octahedron]"}, "energy_above_that_mixture_meV_per_atom": 33}, "structure": {"cell": {"a": 6.295}, "sites": [["Sr", "1a", 0, 0, 0], ["Sr", "3c", 0, 0.5, 0.5], ["Ag", "1b", 0.5, 0.5, 0.5]], "relaxed_in": "r²SCAN", "before_relaxation": {"source": "a calculated one from the Alexandria database", "space_group": "Pm-3m", "cell": {"a": 6.277}, "sites": [["Sr", "1a", 0, 0, 0], ["Sr", "3c", 0, 0.5, 0.5], ["Ag", "1b", 0.5, 0.5, 0.5]]}}, "notes_on_the_results": {"notes": ["Another structure of this formula, one from Alexandria in space group Fdd2, lies 4 meV per atom above the crystal, which counts as a tie, and has nearly the same volume."]}, "run_times": {"relaxation_and_ground_state": ["The learned potential PET-MAD, first guess at the structure, which DFT may not use (5 atoms): 11 s on 4 vCPUs (Intel Xeon).", "r²SCAN single point, 6 runs: from 6 s (5 atoms, 128 k-points, light settings) to 48 s (10 atoms, 64 k-points, spin-polarised, light settings) on 4 vCPUs (Intel Xeon), summing to 2.0 min.", "r²SCAN relaxation, 2 runs (5 atoms, spin-polarised): 7 s (256 k-points, 4 steps) and 14 s (500 k-points, 3 steps) on 16 vCPUs.", "r²SCAN relaxation (5 atoms, 500 k-points, 4 steps): 16 s on 4 vCPUs (Intel Xeon).", "r²SCAN single point with band energies (5 atoms, 500 k-points, bands at 44 k-points, spin-polarised): 37 s on 4 vCPUs (Intel Xeon).", "Together these used 18 vCPU-minutes."]}}